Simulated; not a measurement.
{"material": "amorphous Zn₆₃In₂₆Sn₁₁ oxide", "nominal_atomic_percent": {"In": 11.61, "O": 55.36, "Sn": 4.91, "Zn": 28.12}, "how_its_cells_were_made": "The learned potential PET-MAD-S 1.6 cooled 6 melts of about 103 atoms (starting temperature 2800 to 3300 K) at 61 to 73 K/ps, with its pressure corrected to DFT's, to 45% of their starting temperature, and then to 300 K in a few ps. VASP, in r²SCAN+rVV10 without spin, then relaxed each glass's atoms and volume at 0 K. Springs kept the hot anions from pairing. So fast a quench leaves more disorder than a real glass has, and the composition may really crystallise or unmix.", "cell": "Number 5 of 6. One cell's values scatter about the glass's.", "atoms_in_the_cell": {"In": 12, "O": 57, "Sn": 5, "Zn": 29}, "structure": {"method": "A learned potential's quench, last relaxed in r²SCAN+rVV10 by our DFT code.", "cubic_cell_side_angstrom": 10.914, "positions_angstrom": {"In": [[7.95, 8.97, 7.82], [6.86, 4.17, 0.45], [3.85, 1.5, 6.72], [7.01, 0.03, 2.09], [1.4, 3.47, 1.57], [1.79, 1.67, 9.65], [2.37, 9.25, 0.24], [5.74, 7.67, 10.82], [0.13, 8.72, 8.64], [3.05, 6.46, 8.69], [7.61, 6.43, 4.98], [3.37, 0.76, 3.67]], "O": [[9.25, 3.15, 4.52], [1.42, 5.31, 8.29], [2.52, 10.28, 2.5], [4.62, 5.16, 7.75], [5.76, 5.3, 4.63], [5.62, 0.95, 0.91], [2.98, 10.53, 7.18], [6.09, 8.97, 6.87], [7.35, 5.73, 6.9], [0.39, 9.93, 0.74], [8.94, 0.26, 1.39], [3.32, 2.96, 10.33], [5.1, 4.2, 1.54], [7.42, 8.98, 1.24], [1.57, 7.76, 9.72], [10.21, 1.03, 5.95], [0.28, 2.63, 10.73], [3.25, 2.6, 2.66], [4.83, 0.39, 5.09], [2.8, 0.28, 10.68], [4.39, 3.12, 5.53], [4.37, 6.08, 10.27], [0.34, 1.87, 2.51], [6.26, 2.6, 3.43], [7.32, 0.02, 4.15], [9.56, 7.32, 8.2], [1.82, 1.04, 5.02], [7.04, 2.58, 6.68], [3.86, 7.8, 7.44], [0.2, 4.99, 2.59], [1.88, 2.12, 7.58], [1.88, 5.22, 0.6], [2.48, 7.67, 1.55], [9.96, 3.84, 7.59], [6.26, 3.4, 9.56], [0.95, 4.04, 5.17], [0.88, 9.07, 6.54], [7.95, 0.16, 7.96], [9.29, 9.39, 9.75], [3.41, 5.45, 3.33], [9.8, 5.28, 10.33], [4.48, 9.19, 10.07], [9.97, 7.4, 1.37], [8.56, 3.47, 1.39], [6.89, 7.61, 9.07], [0.4, 0.01, 8.64], [1.3, 7.37, 4.25], [7.41, 6.17, 0.43], [8.62, 2.02, 9.71], [9.77, 6.4, 5.4], [4.0, 8.57, 4.58], [10.39, 9.72, 3.71], [5.11, 0.93, 8.44], [9.01, 9.05, 5.99], [6.73, 8.0, 4.05], [8.22, 5.6, 3.13], [5.2, 7.2, 1.87]], "Sn": [[1.05, 0.32, 6.73], [9.44, 9.26, 0.87], [10.6, 8.23, 5.06], [6.94, 1.79, 8.56], [4.69, 3.89, 3.59]], "Zn": [[6.43, 1.57, 5.05], [2.88, 8.76, 6.11], [5.75, 6.89, 7.57], [0.26, 2.26, 4.44], [9.06, 10.69, 4.88], [9.75, 1.96, 1.08], [1.05, 3.9, 7.08], [9.04, 2.63, 6.37], [9.36, 5.44, 1.43], [4.86, 6.97, 3.82], [9.48, 0.38, 9.22], [8.5, 6.65, 9.77], [0.61, 10.82, 2.48], [4.62, 9.54, 8.08], [7.18, 7.21, 2.25], [0.85, 6.71, 1.74], [2.65, 8.5, 3.25], [4.36, 2.44, 0.94], [7.89, 3.59, 3.24], [4.69, 0.2, 10.32], [9.36, 5.65, 7.27], [5.79, 4.32, 6.45], [0.73, 5.7, 10.04], [5.87, 9.5, 5.01], [10.14, 4.85, 4.26], [3.69, 5.95, 1.24], [1.78, 5.47, 4.27], [4.45, 4.19, 9.41], [9.82, 3.53, 9.53]]}}, "density": {"method": "The volume that VASP's r²SCAN+rVV10 gave after the learned potential's quench.", "known_error": "It was 4% from the measured density (root mean square) in 45 oxide glasses and dense films.", "g_per_cm3": 6.11}, "thermal_conductivity": {"method": "Calculated by the harmonic theory of Allen and Feldman, in r²SCAN+rVV10 without spin, by our plane-wave PAW DFT code. That relaxed the cell's atoms again at its volume, to 0.003 eV/Å, and found its force constants by perturbation theory, at 500 eV and Γ. They were interpolated to 4×4×4 wavevectors, with the long-ranged forces of the Born charges. A mode's diffusivity sums its couplings to the others by the heat flux, and we gave that sum's delta function a Gaussian's standard deviation of 0.88 meV, which is four spacings of the lower half of the modes. The modes have Bose–Einstein statistics, and the structure is frozen at every temperature. Anharmonicity, the long free paths of sound waves, any electrons' heat and a film's interfaces are left out.", "known_error": "It usually reads low, and it failed its check on films. For about 55 bulk oxide glasses at room temperature, it gave a median 0.8 of the measured value, and 0.65 to 1.1 for eight in ten. About a quarter of those were measured as diffusivities, which we multiplied by our own heat capacities. For 19 oxide and nitride films the median was 0.8 too, but that range was 0.5 to 1.6, and it predicted the changes between one laboratory's films no better than assuming none. In–Zn and In–Ga–Zn oxides read 0.45 to 0.75, and no oxide of Hf or Zr could be checked. Other temperatures are nearly unchecked, and the cold values can be much lower still, as Si₃N₄'s was at 100 K.", "at_300_k_w_per_m_k": 0.809, "along_x_y_and_z_at_300_k_w_per_m_k": [0.813, 0.815, 0.799], "by_temperature_w_per_m_k": {"100 K": 0.487, "150 K": 0.622, "200 K": 0.71, "250 K": 0.769, "300 K": 0.809, "400 K": 0.857, "500 K": 0.883, "600 K": 0.898}}, "dielectric_response": {"method": "Perturbation theory in r²SCAN+rVV10 by our DFT code, on a shifted 2×2×2 mesh, with the ions' part from the harmonic modes at Γ. One soft mode can dominate that part in a cell.", "known_error": "These weren't themselves checked against measurements. In 356 oxide cells both constants were a median 2% above those of a method in VASP, whose static constant erred by about 25% against measured oxides. That one was 1.6 to 1.8 times too high for five of nine films with much La or Zr, and only 0.4 to 0.6 of the four highest measured constants, those of Nb₂O₅, SrTa₂O₆, LaLuO₃ and a bismuth borate.", "electronic_dielectric_constant": 4.51, "static_dielectric_constant": 16.6, "mean_born_charges_e": {"In": 3.19, "O": -2.1, "Sn": 3.84, "Zn": 2.15}}, "run_times": ["r²SCAN+rVV10 relaxation, perturbation theory with a field and Allen–Feldman sums in our DFT code (103 atoms): 744 s on 16 vCPUs (AMD EPYC)."]}